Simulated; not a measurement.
{"formula": "PuSbOSe2", "space_group": "P4/nmm", "property": "Mössbauer parameters", "of": {"nucleus": "121Sb"}, "method": {"name": "r²SCAN+rVV10", "program": "dft", "known_error": "In our tests its isomer shifts missed 16 measured ones by 0.5 mm/s on average, and its quadrupole couplings missed 83 measured ones of various elements, three of them Sb's, by 10% in the median."}, "notes": ["The parameters are for atoms at rest. Velocities are for the γ ray of 37.13 keV. The coupling is eQVzz, for the ground level's tabulated quadrupole moment Q of −543 mb (Stone, IAEA, INDC(NDS)-0833, 2021).", "The hyperfine field rests on the calculated magnetic order, leaves out its orbital and dipolar parts, and isn't given as a value. At Sb in Pd₂MnSb it was 15% too large (Phys. Rev. C 13, OSTI 7362589).", "The isomer shift is against InSb, from the density at the nucleus by a straight line that is fitted to the measured shifts of 16 sites. In our tests that line put InSb itself at +0.47 mm/s, and not at zero. How well it ranks similar crystals hasn't been tested.", "Spin–orbit coupling is left out, which can move the gradients at and beside Pu and Sb. In our tests it moved some heavy elements' by next to nothing, and Bi's in Bi₂Se₃ by over half.", "The gradients are those of the magnetic state, whose order, uneven filling of the orbitals or slight distortion can give a site a gradient or an asymmetry that the structure's symmetry forbids.", "The remaining notes are on the crystal's structure and ground state.", "A partly filled 5f shell has several states in r²SCAN, and a calculation can end in one that is up to 0.1 eV per atom above the lowest, with another gap and another ranking of the magnetic orders.", "r²SCAN puts the filled 5f levels of plutonium too high and the empty ones too low, which can close a gap, and then makes its magnetic order unreliable.", "r²SCAN+rVV10 can give a metal moments that are too large, or that the real one lacks, and can choose the wrong order."], "caution": "Some of these results are doubtful; see the notes after them.", "structure": {"origin_choice": 2, "cell": {"a": 4.009, "c": 13.883}, "sites": [["Pu", "2c", 0.25, 0.25, 0.0876], ["Sb", "2c", 0.25, 0.25, 0.6253], ["O", "2a", 0.75, 0.25, 0], ["Se", "2c", 0.25, 0.25, 0.3854], ["Se", "2c", 0.25, 0.25, 0.8129]], "relaxed_in": "r²SCAN+rVV10", "starting_structure": "a calculated one from the Alexandria database"}, "values": {"sites": {"Sb": {"isomer_shift_mm_per_s": -5.57, "quadrupole_coupling_mm_per_s": 0.8, "contact_hyperfine_field_T": null}}}, "ground_state": {"method": "r²SCAN+rVV10", "program": "dft", "energy_above_hull_meV_per_atom": 6, "magnetic_order": "ferromagnetic", "kind_of_order_is_decided_in_this_method": false}, "notes_on_the_results": {"notes": ["At Sb, a coarser mesh of k-points changes the quadrupole coupling by 0.31 mm/s.", "So its gradient, in 10²¹ V/m², isn't given as a value: Vzz = −1.82 at right angles to c (towards a neighbouring Se) and η = 0.27.", "At Sb the calculation gives a contact hyperfine field of −5.2 T, counted as positive along the crystal's net spin moment.", "By Löwdin's projections, Sb's valence shell holds 1.85 s and 2.59 p electrons, of which the p orbital along the axis of Vzz holds 0.88 electrons, and the two across it 0.86 each on average. These counts move charge from anions to cations, so they compare only between sites with like neighbours, and to about 0.03 electron. In our tests an imbalance of under 0.2 electron followed the gradient poorly. In a few test crystals an s electron was worth about −19 mm/s of shift, and a p electron +1.", "The remaining notes are on the crystal's structure and ground state.", "The ground state's moments on plutonium are the spins alone, without the orbital moments that spin–orbit coupling brings. The real moments on plutonium, and their order, may be quite different, or they may vanish.", "The magnetic order is undecided, since an order that lay near or below parallel spins in rougher runs has no final run on this structure."]}, "run_times": {"this_property": ["r²SCAN+rVV10 single point with electric field gradients, 2 runs (40 atoms, spin-polarised): 7.2 min (72 k-points) and 14 min (120 k-points) on 16 vCPUs (Intel Xeon).", "r²SCAN+rVV10 single point (40 atoms, 108 k-points, spin-polarised): 21 min on 16 vCPUs (Intel Xeon).", "Together these used 11 vCPU-hours."]}}